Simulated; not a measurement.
{"what": "Modifying a surface, as before an etch: O replaced by 2 F, on a rearranged form of bare monoclinic ZrO₂(001)", "coverage": "6 exchanges in the cell, which is 5.6 per nm², or 3/2 for each (1×1) cell of the unreconstructed face", "series": "The coverage changes, through 1, 3, 6, 9 and 12 in the cell.", "method": "Plane-wave PAW DFT in our DFT code, with a smooth cutoff centred on 570 eV, a Γ-centred 2×2 mesh, a dipole correction, and Gaussian smearing of 0.02 eV, extrapolated to zero. Slabs and gases were relaxed in r²SCAN+rVV10. RPBE, rev-vdW-DF2 and HSE06 are single points on the r²SCAN+rVV10 structures and lattice, and of those only rev-vdW-DF2 has dispersion. The cell keeps the untreated lattice, so a modified layer can be strained. Energies have no zero-point, thermal or spin–orbit terms, and none is a barrier. Each slab's energy had a search for lower electronic states, spin-polarised ones included (a lighter one in HSE06). Each gas is the lowest of a few shapes, in each functional's own lowest spin, which needn't be the measured ground state.", "starting_surface": "Zr₃₂O₆₄, over 107.3 Å². The slab was cut from the bulk crystal, with 4 trilayers, of which the lowest is held. Its back is bare and relaxed. All that, and any count in its name, describes the surface as it was first made. A further search with nothing added, on learned potentials and then in DFT, found a rearranged form, which is the start here. Its energy against the first, in eV a cell, is -0.31 in r²SCAN+rVV10, -0.10 in RPBE and -0.19 in rev-vdW-DF2. Back bonds broken: 2 Zr–O. New ones: 2 Zr–O. A real surface needn't have this form.", "search": "Basin hopping with short anneals, on the learned potentials PET-MAD-XS and PET-MAD-S (1.6), which have no spin, tried 15,170 structures, with the added atoms on the surface, in its bonds and beneath it. From the lowest, 200 more were tried on another learned potential. The lowest from a search that began on the surface as it was first made was a start and a candidate too. The lowest structures on like materials, from other starting surfaces and with other added elements were also tried here, first on a learned potential. The surface's own atoms could move, but none was added or lost beyond the exchange, which fixes only the net composition. A structure didn't count if a molecule had come off, if two like added atoms had bonded, if one lay among the held atoms, or if it stood over 6 Å above the starting top. DFT calculated 21 of them and relaxed 21, with PET-MAD-S choosing the optimiser's steps. The lowest in this cell needn't be the real surface's form, nor one that it can reach.", "known_errors": "This surface's values haven't been checked against measurements. On elemental metals, r²SCAN+rVV10 overbound 14 measured adatoms by a mean 12% of their bonds (0.41 eV), and RPBE erred by 5%. Against nine measured enthalpies of reactions among main-group gases, the bare electronic energies were off by a mean 2% (0.16 eV) in r²SCAN+rVV10, 8% in RPBE, 5% in rev-vdW-DF2 and 2% in HSE06. Against four of tungsten's fluorides, which also lack spin–orbit coupling, r²SCAN+rVV10 overbound by a mean 7% (0.9 eV). Removal energies haven't been checked against measurements, and aren't etch rates. They can jump by several eV between coverages, with how well the hole heals. Of about 1,600 whose remaining atoms another calculation also reached, a fifth were over 10% lower with the rest in its lowest known form. RPBE's removal energies can be far below the others'. In one test each on Si, TiN and HfO₂, relaxing the slabs in RPBE at its own volume raised them by 1, 5 and 19% (up to 0.65 eV), which closed under a fifth of that difference. A second search, twice as hard and from another seed, ended over 0.05 eV a cell above or below the first in 3 of 78 plain overlayers, and in 33 of 76 rebuilt layers. Those 33 differed by a median 3% of the mean reaction energy (0.04 eV), and four by over 10%. On the same structures and one k-point, VASP differed from our DFT code by a mean 0.7% in both 173 reaction energies (0.01 eV) and 100 removal energies (0.03 eV).", "lowest_structure_in_r²SCAN+rVV10": "The added atoms lie on the surface, and break none of its back bonds.", "reaction_energies_eV (negative is downhill)": [{"reaction": "O(surface) + 2 HF(g) → 2 F(surface) + H₂O(g)", "mean_from_the_starting_surface": {"r²SCAN+rVV10": -2.44, "RPBE": -1.73, "rev-vdW-DF2": -2.15, "HSE06": -2.14}, "methods_on_its_sign": "they agree", "mean_from_3_to_6_in_the_cell": {"r²SCAN+rVV10": -2.04, "RPBE": -1.38, "rev-vdW-DF2": -1.77, "HSE06": -1.77}}, {"reaction": "O(surface) + F₂(g) → 2 F(surface) + 1/2 O₂(g)", "mean_from_the_starting_surface": {"r²SCAN+rVV10": -5.58, "RPBE": -4.77, "rev-vdW-DF2": -5.14, "HSE06": -5.34}, "methods_on_its_sign": "they agree"}], "taking_off_an_atom": {"about": "The energy to take one atom of the surface into the gas, alone or with ligands from within 5 Å. PET-MAD-S ranked up to 12 unlike atoms that have enough within that reach, mostly with only their own and the nearest others, and DFT relaxed what the easiest of those left behind. That had no further search, so each value is an upper bound on its reaction's energy in this cell. A lone atom was taken from a modified site. Bonds and moves are net changes, since a like atom can drop into the hole. Only these products were tried.", "from_this_surface": [{"leaves_as": "ZrF₄(g)", "its_unpaired_electrons_in_r²SCAN+rVV10": 0, "energy_eV": {"r²SCAN+rVV10": 4.68, "RPBE": 1.81, "rev-vdW-DF2": 3.83, "HSE06": 3.38}, "methods_on_the_sign": "they agree", "bonds_cut": {"Zr–O": 3, "Zr–F": 3}, "its_ligands": "It had 4 of its 4 ligands already.", "atoms_tried": 8, "largest_move_of_the_rest_Å": 0.51}]}, "the_modified_layer": {"about": "All in r²SCAN+rVV10, as means over each group. For the surface's own atoms, two numbers are the values before and after the modification. Bonds are judged by distance. A back bond joins two of the starting surface's atoms, other than H and terminal groups, and counts as broken once it's 25% longer or another atom has gone into it. ICOHP (more negative for a stronger covalent bond, and not a bond energy) and the bond order ICOBI come from our DFT code's own, still provisional projection, and compare only between bonds of the same elements. Bader's charges are left out where their basins are in doubt. Löwdin's depend on the projection, and show only trends.", "added_atoms": [{"atoms": "10 F, bonded to 2 Zr", "height_over_those_Å": 0.96, "Bader_charge_e": -0.75, "Löwdin_charge_e": -0.45, "F–Zr": {"length_Å": 2.111, "range_Å": [2.07, 2.17], "ICOHP_eV": -3.81, "ICOBI": 0.41}}, {"atoms": "2 F, bonded to 1 Zr", "height_over_those_Å": 1.68, "Bader_charge_e": -0.67, "Löwdin_charge_e": -0.41, "F–Zr": {"length_Å": 1.902, "ICOHP_eV": -6.85, "ICOBI": 0.88}}], "lowest_and_highest_added_atom_over_the_starting_top_Å": [-0.61, 0.89], "mean_distance_to_the_nearest_like_added_atom_Å": {"F": 2.56}, "the_surface's_atoms": [{"atoms": "4 Zr, bonded to 2 F of the added atoms", "rise_Å": -0.06, "Bader_charge_e": [2.61, 2.71], "change_of_Löwdin_charge_e": 0.11, "back_bonds_an_atom": {"before": 5.5, "kept": 4.5, "lost_in_the_exchange": 1.0}, "kept_back_bonds": {"to": "O", "length_Å": [2.14, 2.124], "ICOHP_eV": [-4.46, -4.56], "ICOBI": [0.597, 0.611]}}, {"atoms": "2 Zr, bonded to 3 F of the added atoms", "rise_Å": -0.06, "Bader_charge_e": [2.63, 2.77], "change_of_Löwdin_charge_e": 0.16, "back_bonds_an_atom": {"before": 6.0, "kept": 4.0, "lost_in_the_exchange": 2.0}, "kept_back_bonds": {"to": "O", "length_Å": [2.187, 2.138], "ICOHP_eV": [-3.63, -4.2], "ICOBI": [0.461, 0.551]}}, {"atoms": "2 Zr, bonded to 4 F of the added atoms", "rise_Å": 0.23, "Bader_charge_e": [2.6, 2.8], "change_of_Löwdin_charge_e": 0.19, "back_bonds_an_atom": {"before": 5.0, "kept": 3.0, "lost_in_the_exchange": 2.0}, "kept_back_bonds": {"to": "O", "length_Å": [2.135, 2.22], "ICOHP_eV": [-4.21, -3.62], "ICOBI": [0.558, 0.476]}}], "broken_back_bonds_in_the_cell": 0}, "levels_eV": {"about": "The edges are the highest filled and lowest empty levels on the mesh, from the vacuum over the top face. The whole slab's are often states of its untreated back, so the upper half's take only levels with a third or more of their weight above about the starting slab's middle, and can jump by 1 eV or more as a level crosses that share. They are a thin slab's, which may be surface states, and aren't the bulk's ionisation energy or electron affinity.", "edges": {"r²SCAN+rVV10": {"before": {"whole_slab": [-7.68, -3.7], "upper_half": [-8.02, -3.51]}, "after": {"whole_slab": [-8.47, -4.49], "upper_half": [-8.94, -4.31]}}, "HSE06": {"before": {"whole_slab": [-8.43, -3.37], "upper_half": [-8.76, -3.16]}, "after": {"whole_slab": [-9.27, -4.21], "upper_half": [-9.75, -3.99]}}}, "rise_of_the_vacuum_level_over_the_held_atoms'_potential": {"r²SCAN+rVV10": 0.79, "RPBE": 0.78, "rev-vdW-DF2": 0.75, "HSE06": 0.84}}, "other_structures": {"others_that_r²SCAN+rVV10_relaxed_to_within_0.01_to_0.2_eV_a_cell": 5}, "structure": {"about": "Relaxed in r²SCAN+rVV10, in Cartesian Å, and without its 57 deepest atoms.", "cell": [[10.255, 0.0, 0.0], [0.0, 10.464, 0.0], [0.0, 0.0, 29.0]], "added": ["F 4.64 6.10 12.96", "F 4.57 0.81 12.96", "F 2.88 3.89 12.23", "F 2.74 9.15 12.18", "F 7.82 4.12 12.17", "F 7.87 9.20 12.12", "F 7.81 6.67 12.02", "F 2.25 6.57 12.00", "F 2.22 1.34 11.97", "F 0.30 9.49 11.61", "F 5.41 4.06 11.50", "F 5.41 9.29 11.47"], "others": ["O 7.79 1.44 11.97", "O 0.37 4.27 11.57", "Zr 3.92 5.49 11.31", "Zr 3.89 0.29 11.26", "Zr 9.11 5.33 11.05", "Zr 8.95 0.25 11.02", "Zr 6.88 2.75 10.81", "Zr 1.62 2.96 10.78", "Zr 1.68 8.11 10.71", "Zr 6.85 8.01 10.71", "O 0.00 6.93 10.42", "O 5.22 1.56 10.39", "O 5.23 6.78 10.38", "O 0.04 1.63 10.37", "O 3.22 4.02 9.76", "O 3.23 9.22 9.74", "O 8.39 3.93 9.72", "O 8.33 9.19 9.69", "O 2.78 6.60 9.51", "O 2.82 1.32 9.48", "O 7.92 6.52 9.43", "O 7.93 1.29 9.38", "O 0.82 8.91 8.98", "O 6.00 3.59 8.95", "O 5.99 8.81 8.94", "O 0.85 3.64 8.92", "Zr 4.37 2.40 8.54", "Zr 4.36 7.62 8.52", "Zr 9.49 7.63 8.49", "Zr 9.52 2.39 8.47", "Zr 2.15 5.02 8.13", "Zr 2.16 10.27 8.13", "Zr 7.21 4.98 8.10"]}, "run_times": ["r²SCAN+rVV10 relaxation of the starting surface in our DFT code, with other functionals' single points, 2 runs (96 atoms): 742 to 1,550 s each on 16 vCPUs (Intel Xeon).", "r²SCAN+rVV10 relaxations of a gas in our DFT code, with other functionals' single points, 5 runs (2 to 5 atoms): 143 to 1,851 s each on 8 vCPUs (AMD EPYC, Intel Xeon).", "r²SCAN+rVV10 relaxations with the treatment undone, in our DFT code (96 atoms): 419 s on 16 vCPUs (Intel Xeon).", "HSE06 single points in our DFT code, from r²SCAN+rVV10's states (96 atoms): 938 s on 32 vCPUs (Intel Xeon).", "basin hopping on the learned potentials PET-MAD-XS and PET-MAD-S (1.6), 3 runs (102 atoms): 1,887 to 3,305 s each on 16 vCPUs (Intel Xeon).", "random changes to structures, with no calculation: 6 s on 4 vCPUs (AMD EPYC).", "relaxations with a learned potential, and not DFT, 4 runs (102 atoms): 1 to 30 s each on one shared H100.", "r²SCAN+rVV10 relaxations of a coverage's candidates in our DFT code, with other functionals' single points (102 atoms): 2,249 s on 16 vCPUs (AMD EPYC).", "r²SCAN+rVV10 relaxations of the surfaces that products leave behind, in our DFT code, with other functionals' single points (97 atoms): 492 s on 16 vCPUs (AMD EPYC).", "HSE06 single points in our DFT code, from r²SCAN+rVV10's states (102 atoms): 64 s on one H100."]}